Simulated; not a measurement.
{"formula": "Rb3NaZn2F8", "space_group": "P-3m1", "property": "spin–orbit splittings at the band edges", "method": {"name": "r²SCAN with spin–orbit coupling", "program": "dft", "known_error": "In our tests on 11 semiconductors with no atom heavier than tellurium, r²SCAN's split-off energies were typically 5% under the measured ones (in Carrier and Wei, arXiv:cond-mat/0403409), while its gaps are usually too narrow, and its spin splittings have had only one test against measurement (Sakano et al., arXiv:1205.3005)."}, "notes": ["The bands, and so the gap, were made self-consistent with spin–orbit coupling, with no atom moved.", "The crystal has an inversion, which with time reversal keeps every level twofold, so no band's spins are split.", "The remaining notes are on the crystal's structure and ground state.", "The gap of a halide in r²SCAN is typically 25 to 35% too narrow, by our tests."], "structure": {"cell": {"a": 5.986, "c": 7.81}, "sites": [["Rb", "1a", 0, 0, 0], ["Rb", "2d", "1/3", "2/3", 0.3649], ["Na", "1b", 0, 0, 0.5], ["Zn", "2d", "1/3", "2/3", 0.7925], ["F", "2d", "1/3", "2/3", 0.029], ["F", "6i", 0.1689, 0.8311, 0.6824]], "relaxed_in": "r²SCAN", "starting_structure": "a calculated one from the Alexandria database"}, "values": {"r²SCAN_gap_without_the_coupling_eV": 5.58, "r²SCAN_gap_with_the_coupling_eV": 5.57, "valence_top_at": "Γ", "conduction_bottom_at": "Γ", "valence_spin_splitting_meV": 0, "valence_spin_splitting_coefficient_α_eV_Å": 0, "conduction_spin_splitting_meV": 0, "conduction_spin_splitting_coefficient_α_eV_Å": 0}, "ground_state": {"method": "r²SCAN", "program": "dft", "energy_above_hull_meV_per_atom": 61, "magnetic_order": "none"}, "notes_on_the_results": {"notes": ["Without the coupling, neither edge is a threefold level that lies clear of the other bands, so no split-off energy is given."]}, "run_times": {"this_property": ["r²SCAN+SOC single point with band energies (14 atoms, 36 k-points, with a search for the band edges over many further k-points): 13 s on 16 vCPUs (Intel Xeon)."]}}